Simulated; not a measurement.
{"formula": "Ca2MnReO6", "space_group": "P2_1/c", "property": "Bader charges", "method": {"name": "r²SCAN+U (U = 1.7 eV on Mn), with Bader's analysis of the density", "program": "our DFT code", "known_error": "In our tests on over 100 crystals, our DFT code's and VASP's mean charges of an element differed by 0.01 e in the median, and by about 0.3 e at most, in perchlorates, where our DFT code's match a calculation with all the electrons."}, "notes": ["A Bader charge is not an oxidation state: in a salt it's usually smaller, and in an alloy it also counts how the atoms share the space.", "Our own script averages the atoms' charges, and gives any maximum of the density on a bond between two like atoms of a non-metal or metalloid to those atoms.", "Electrons between the atoms, as in an electride, count as an atom's unless the density has a maximum there.", "The values leave out spin–orbit coupling.", "The remaining notes are on the crystal's structure and ground state.", "The magnetic orders were compared without spin–orbit coupling, which is strong on Re, and can change which is lowest.", "r²SCAN+U can choose the wrong magnetic order, or give one to a crystal that really has none."], "caution": "The crystal's structure or ground state is in some doubt; see the notes after the results.", "values": {"mean_charges_e": {"Ca": 1.61, "Mn": 1.58, "Re": 2.8, "O": -1.27}, "mean_basin_volumes_Å3": {"Ca": 11.4, "Mn": 9.3, "Re": 9.3, "O": 12.9}}, "structure": {"cell": {"a": 5.428, "b": 5.632, "c": 9.424, "beta": 124.38}, "sites": [["Ca", "4e", 0.2318, 0.0595, 0.7444], ["Mn", "2a", 0, 0, 0], ["Re", "2d", 0.5, 0, 0.5], ["O", "4e", 0.1596, 0.1872, 0.4519], ["O", "4e", 0.2741, 0.7207, 0.4467], ["O", "4e", 0.3585, 0.0349, 0.2602]], "relaxed_in": "r²SCAN+U (U = 1.7 eV on Mn)", "starting_structure": "a calculated one from the Materials Project"}, "ground_state": {"method": "r²SCAN+U", "program": "our DFT code", "energy_above_hull_meV_per_atom": 0, "magnetic_order": "ferrimagnetic", "kind_of_order_is_decided_in_this_method": false}, "notes_on_the_results": {"notes": ["The remaining notes are on the crystal's structure and ground state.", "The magnetic order is undecided, since the lowest states are too close to rank with confidence.", "The gap depends on the order: in r²SCAN+U and on the same k-points, another state, with opposed spins and no net moment, has a gap of 0.36 eV.", "The crystal comes out as a metal with its U, which suits insulators: a U favours moments, and an order of charges or orbitals that would open a gap can be missed."]}, "run_times": {"this_property": ["Our DFT code, r²SCAN+U single point with Bader charges (20 atoms, 420 k-points, spin-polarised): 72 s on 16 vCPUs (AMD EPYC)."]}}